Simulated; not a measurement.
{"material": "amorphous Ga₇₈Zn₂₂ oxide", "family": "amorphous oxide semiconductors", "design": {"base": "Ga", "second": "Zn", "second_percent": 22, "third": null, "third_percent": 0, "fourth": null, "fourth_percent": 0}, "nominal_atomic_percent": {"Ga": 32.64, "O": 58.16, "Zn": 9.21}, "method": "One cell of this glass, which learned potentials quenched from the melt and DFT then relaxed. One cell's values scatter about the glass's. Springs kept the hot anions from pairing. So fast a quench leaves more disorder than a real glass has, and the composition may really crystallise or unmix. VASP then calculated the cells in r²SCAN+rVV10 at one k-point, without spin. A cell counts as relaxed if no force is over 0.15 eV/Å. A learned potential proposes how the ions follow a strain or a field, and directions in which it slides are pinned. That can leave one cell's modulus a fifth too high. The moduli are Voigt's averages, an upper bound. Neighbours are counted within 1.32 times the cation's usual distance to its three nearest anions, and their means are over the cations. The mean bond length averages each kind of bond's median. The formation energy is from the elements' crystals and molecules, whose runs had their own cutoff and k-meshes, with no correction. The electrons' responses are plain r²SCAN's. The spectrum is of independent electrons on a finer mesh, with the empty bands raised by HSE06's shift. Tauc's line is fitted where α is 30,000 to 200,000 per cm, and no gap is given where it ends well below the cells' lowest transitions. The index is at 633 nm, from ε∞ in a finite field, with that spectrum's dispersion.", "check_against_measurements": {"summary": "Against measurements on dense films and bulk glasses of oxides and oxynitrides, this method's mean error, and its root-mean-square error in a change, were: density 1% low and 5% (45 cases); Young's modulus 18% low and 21% (29 cases); index 1% high and 3% (34 cases); dielectric constant κ 3% low and 37% (76 cases); Tauc gap 13% low and 23% (31 cases, and 1 with no value). Over amorphous materials of all sorts, they were 1% high and 2% for 50 bond lengths, and 1% high and 13% for 53 coordination numbers. No formation energy or thermal conductivity was compared.", "properties": {"density": {"bar": "met", "least_change_taken_as_resolved": "12%"}, "Young's modulus": {"bar": "missed, with an error in a change of 21% (23% among films), against a bar of 11% and 64% for predicting no change", "least_change_taken_as_resolved": "26%"}, "refractive index": {"bar": "missed, with an error in a change of 4.1% among films, against a bar of 3.5% and 19% for predicting no change", "least_change_taken_as_resolved": "7%"}, "dielectric constant κ": {"bar": "missed, with an error in a change of 37% (45% among films), against a bar of 15% and 90% for predicting no change", "least_change_taken_as_resolved": "57%"}, "mean bond length": {"bar": "missed, with an error in a change of 2.7% among films, against a bar of 2% and 22% for predicting no change", "least_change_taken_as_resolved": "4%"}, "mean coordination number": {"bar": "missed, with an error in a change of 13% (15% among films), against a bar of 10% and 69% for predicting no change", "least_change_taken_as_resolved": "17%"}}}, "atoms_in_the_cell": {"Ga": 32, "O": 57, "Zn": 9}, "density_g_per_cm3": 5.06, "youngs_modulus_gpa": 115.575, "mean_coordination": 4.488, "mean_bond_length_angstrom": 1.907, "formation_energy_ev_per_atom": -1.921, "bulk_modulus_gpa": 97.185, "shear_modulus_gpa": 44.39, "failures": [], "structure_from_the_learned_potential": {"cubic_cell_side_angstrom": 10.712, "positions_angstrom": {"Ga": [[0.636, 1.229, 3.036], [2.46, 9.292, 2.021], [5.623, 9.959, 3.053], [4.573, 9.183, 5.757], [9.129, 0.323, 8.69], [1.374, 9.654, 7.685], [9.706, 2.163, 0.334], [2.187, 6.986, 4.647], [3.614, 1.527, 7.796], [8.119, 1.799, 3.352], [0.046, 5.109, 9.988], [0.562, 4.465, 3.61], [4.434, 5.384, 10.594], [2.32, 10.527, 5.001], [2.4, 6.204, 1.729], [1.446, 2.819, 6.175], [7.542, 5.775, 0.142], [5.081, 8.129, 0.602], [5.224, 1.74, 4.492], [10.194, 0.868, 5.844], [10.612, 9.931, 0.323], [8.12, 5.193, 2.956], [5.553, 4.058, 8.419], [7.28, 4.12, 5.578], [6.284, 8.967, 8.001], [3.123, 3.408, 2.583], [6.749, 1.043, 7.15], [4.43, 1.91, 10.642], [8.363, 8.577, 2.374], [7.004, 10.332, 10.617], [7.187, 7.631, 5.103], [3.48, 6.8, 7.595]], "O": [[4.324, 9.368, 1.825], [4.212, 0.163, 4.487], [6.45, 0.924, 3.337], [7.484, 4.408, 1.365], [0.171, 1.993, 7.19], [2.026, 7.939, 8.163], [9.261, 6.167, 10.286], [3.489, 7.156, 0.322], [2.173, 7.665, 2.832], [5.73, 10.269, 6.707], [3.152, 2.971, 6.729], [8.017, 3.531, 3.958], [10.058, 8.748, 1.694], [6.88, 9.42, 1.691], [9.688, 1.035, 4.007], [4.077, 5.432, 8.745], [5.801, 4.66, 6.636], [5.845, 6.454, 0.476], [0.43, 6.939, 5.288], [1.363, 1.418, 4.929], [1.051, 6.281, 0.376], [7.253, 10.561, 8.658], [0.271, 4.833, 8.223], [4.813, 8.005, 7.253], [0.298, 0.964, 1.078], [3.339, 1.954, 1.428], [9.989, 5.358, 2.762], [7.033, 5.02, 9.133], [1.635, 10.388, 3.206], [5.182, 3.609, 10.301], [5.741, 8.584, 4.384], [8.04, 6.833, 1.92], [8.643, 0.697, 6.85], [1.685, 9.376, 0.362], [0.473, 4.106, 5.37], [2.777, 0.037, 7.031], [4.291, 3.263, 4.025], [3.377, 4.711, 1.259], [8.679, 4.6, 6.756], [5.887, 8.951, 9.885], [2.226, 5.292, 3.457], [0.296, 3.453, 0.059], [2.842, 8.721, 5.263], [3.121, 6.023, 5.962], [3.013, 1.542, 9.529], [7.299, 5.872, 4.571], [8.982, 2.122, 9.339], [8.512, 8.639, 4.237], [0.093, 10.131, 8.946], [6.549, 2.229, 5.696], [8.87, 10.403, 10.538], [7.496, 7.791, 6.979], [0.381, 9.896, 6.045], [6.007, 1.111, 0.325], [1.253, 2.964, 2.738], [5.402, 2.081, 8.128], [8.429, 1.9, 1.563]], "Zn": [[10.58, 5.577, 6.504], [1.914, 7.768, 10.045], [9.658, 3.33, 7.958], [10.192, 8.52, 5.059], [7.688, 6.032, 7.705], [1.747, 2.136, 0.223], [4.105, 4.399, 5.663], [10.079, 6.787, 1.371], [6.883, 2.792, 0.679]]}}, "structure_relaxed_by_dft": {"cubic_cell_side_angstrom": 10.698, "positions_angstrom": {"Ga": [[0.628, 1.226, 3.028], [2.449, 9.285, 2.02], [5.6, 9.955, 3.054], [4.56, 9.165, 5.751], [9.122, 0.317, 8.675], [1.379, 9.628, 7.671], [9.684, 2.166, 0.336], [2.181, 6.973, 4.639], [3.619, 1.517, 7.792], [8.106, 1.791, 3.35], [0.053, 5.114, 9.957], [0.551, 4.463, 3.612], [4.426, 5.367, 10.591], [2.308, 10.515, 5.005], [2.387, 6.192, 1.723], [1.453, 2.837, 6.193], [7.538, 5.769, 0.132], [5.091, 8.118, 0.624], [5.208, 1.742, 4.5], [10.202, 0.884, 5.838], [10.608, 9.919, 0.314], [8.116, 5.193, 2.946], [5.543, 4.038, 8.417], [7.288, 4.122, 5.568], [6.271, 8.955, 7.992], [3.107, 3.409, 2.595], [6.752, 1.047, 7.141], [4.409, 1.891, 10.654], [8.355, 8.582, 2.366], [6.996, 10.31, 10.602], [7.181, 7.631, 5.093], [3.472, 6.77, 7.587]], "O": [[4.306, 9.362, 1.83], [4.196, 0.162, 4.477], [6.436, 0.925, 3.34], [7.497, 4.392, 1.354], [0.19, 1.987, 7.215], [2.02, 7.909, 8.143], [9.252, 6.176, 10.246], [3.49, 7.141, 0.332], [2.158, 7.653, 2.829], [5.707, 10.271, 6.7], [3.174, 2.97, 6.724], [8.043, 3.529, 3.951], [10.061, 8.748, 1.7], [6.853, 9.397, 1.681], [9.674, 1.017, 4.001], [4.065, 5.401, 8.737], [5.814, 4.679, 6.64], [5.841, 6.434, 0.49], [0.415, 6.932, 5.27], [1.362, 1.438, 4.932], [1.049, 6.285, 0.369], [7.249, 10.544, 8.642], [0.309, 4.825, 8.194], [4.805, 7.983, 7.245], [0.301, 0.967, 1.069], [3.329, 1.926, 1.462], [9.985, 5.371, 2.748], [7.026, 4.995, 9.127], [1.616, 10.368, 3.214], [5.177, 3.588, 10.314], [5.723, 8.565, 4.371], [8.032, 6.834, 1.904], [8.639, 0.714, 6.832], [1.7, 9.376, 0.348], [0.45, 4.097, 5.373], [2.79, 0.022, 7.023], [4.301, 3.276, 4.02], [3.334, 4.677, 1.233], [8.674, 4.605, 6.759], [5.871, 8.928, 9.867], [2.236, 5.271, 3.458], [0.289, 3.459, 0.056], [2.827, 8.698, 5.26], [3.113, 6.0, 5.951], [2.996, 1.544, 9.523], [7.29, 5.866, 4.558], [8.955, 2.121, 9.326], [8.496, 8.653, 4.228], [0.095, 10.106, 8.93], [6.55, 2.243, 5.686], [8.86, 10.377, 10.526], [7.491, 7.789, 6.968], [0.394, 9.889, 6.031], [5.993, 1.094, 0.324], [1.234, 2.962, 2.729], [5.409, 2.082, 8.121], [8.403, 1.873, 1.558]], "Zn": [[10.544, 5.585, 6.495], [1.929, 7.766, 10.026], [9.651, 3.332, 7.954], [10.19, 8.528, 5.022], [7.627, 6.022, 7.68], [1.745, 2.153, 0.236], [4.127, 4.403, 5.654], [10.07, 6.794, 1.356], [6.865, 2.783, 0.67]]}}, "run_times": ["melt and quench on the learned potential PET-MAD-S 1.6 (with VASP's single points, to correct its pressure), 6 runs (98 atoms): 2,209 to 4,797 s each on 16 vCPUs (AMD EPYC, Intel Xeon).", "r²SCAN+rVV10 relaxation in VASP, 6 runs (98 atoms): 593 to 2,502 s each on 16 vCPUs (AMD EPYC, Intel Xeon).", "r²SCAN response to a field in VASP, 4 runs (98 atoms): 1,308 to 2,174 s each on 16 vCPUs (Intel Xeon).", "r²SCAN response to a field in VASP (again, by damped steps, as the Born charges had missed their sum rule) (98 atoms): 4,271 s on 16 vCPUs (AMD EPYC).", "r²SCAN+rVV10 force constants in VASP, 4 runs (98 atoms): 1,142 to 1,398 s each on 16 vCPUs (AMD EPYC, Intel Xeon).", "r²SCAN+rVV10 elastic constants in VASP, 6 runs (98 atoms): 1,783 to 3,268 s each on 16 vCPUs (AMD EPYC, Intel Xeon).", "HSE06 levels in VASP, 4 runs (98 atoms): 398 to 464 s each on 16 vCPUs (AMD EPYC, Intel Xeon).", "r²SCAN optical spectrum in VASP, 4 runs (98 atoms): 1,071 to 2,852 s each on 16 vCPUs (AMD EPYC, Intel Xeon)."]}